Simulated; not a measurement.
{"formula": "CsCuMnSe3", "space_group": "P2_1/m", "property": "Bader charges", "method": {"name": "r²SCAN+rVV10, with Bader's analysis of the density", "program": "our DFT code", "known_error": "In our tests on over 100 crystals, our DFT code's and VASP's mean charges of an element differed by 0.01 e in the median, and by about 0.3 e at most, in perchlorates, where our DFT code's match a calculation with all the electrons."}, "notes": ["Sites are numbered by element in the order of the structure's list, and are given only where an element's atoms differ by 0.05 e or more.", "A Bader charge is not an oxidation state: in a salt it's usually smaller, and in an alloy it also counts how the atoms share the space.", "Our own script averages the atoms' charges, and gives any maximum of the density on a bond between two like atoms of a non-metal or metalloid to those atoms.", "Electrons between the atoms, as in an electride, count as an atom's unless the density has a maximum there.", "The remaining notes are on the crystal's structure and ground state.", "Without a U, r²SCAN+rVV10 can turn an insulating sulfide or selenide with moments into a metal, as r²SCAN did GaV₄S₈ in our tests, though most such metals had no gap in HSE06 either.", "r²SCAN+rVV10 can give a metal moments that are too large, or that the real one lacks, and can choose the wrong order."], "caution": "The crystal's structure or ground state is in some doubt; see the notes after the results.", "values": {"mean_charges_e": {"Cs": 0.78, "Cu": 0.39, "Mn": 1.19, "Se": -0.79}, "charges_of_unlike_sites_e": {"Se1": -0.86, "Se2": -0.73, "Se3": -0.78}, "mean_basin_volumes_Å3": {"Cs": 36.2, "Cu": 13.2, "Mn": 10.7, "Se": 30.2}}, "structure": {"cell": {"a": 8.956, "b": 3.807, "c": 9.828, "beta": 115.5}, "sites": [["Cs", "2e", 0.2384, 0.25, 0.2686], ["Cu", "2e", 0.0719, 0.25, 0.5948], ["Mn", "2e", 0.6802, 0.25, 0.1484], ["Se", "2e", 0.1347, 0.25, 0.8607], ["Se", "2e", 0.5163, 0.25, 0.8668], ["Se", "2e", 0.773, 0.25, 0.4301]], "relaxed_in": "r²SCAN+rVV10", "starting_structure": "a calculated one from the Alexandria database"}, "ground_state": {"method": "r²SCAN+rVV10", "program": "our DFT code", "energy_above_hull_meV_per_atom": 33, "magnetic_order": "ferromagnetic", "kind_of_order_is_decided_in_this_method": false}, "notes_on_the_results": {"notes": ["The remaining notes are on the crystal's structure and ground state.", "The magnetic order is undecided, since the lowest states are too close to rank with confidence."]}, "run_times": {"this_property": ["Our DFT code, r²SCAN+rVV10 single point with Bader charges (12 atoms, 336 k-points, spin-polarised): 2.3 min on 16 vCPUs (Intel Xeon)."]}}